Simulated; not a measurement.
{"formula": "Ni(IO3)2·4H2O", "space_group": "P2_1/c", "property": "refractive index and optical absorption", "method": {"name": "r²SCAN+rVV10 by independent particles, moved to HSE06's gap, without excitons, local fields, phonons or spin–orbit coupling", "program": "dft", "known_error": "We have no test on magnets, and in our tests on 54 other crystals with direct gaps over 1.2 eV, it missed the refractive index measured below the gap by 3% on average."}, "notes": ["In a magnet one shift for all transitions is crude, and those within an ion's own shell, which colour many such crystals, are missing. If p, d or f levels of I form a band edge, spin–orbit coupling mixes them, which can brighten a weak or forbidden transition, though not one that parity forbids, and can shrink the spread between polarisations.", "Spin–orbit coupling, which is left out, narrows the band gap by an estimated 0.07 eV, and may move the onsets by as much.", "The onsets share the error of HSE06's gap. In our tests on 44 magnetic insulators of 3d metals, HSE06 missed the measured gap, mostly an edge of absorption, by 0.7 eV on average, and was usually too wide.", "Coordinates of k are in the reciprocal axes of the conventional cell.", "The remaining notes are on the crystal's structure and ground state.", "Without a U, the gap in r²SCAN+rVV10 of a compound with moments on an open d shell can be several times too narrow.", "r²SCAN+rVV10 can choose the wrong magnetic order, or give one to a crystal that really has none."], "caution": "The crystal's structure or ground state is in some doubt; see the notes after the results.", "values": {"refractive_index_at_long_wavelengths": 1.77, "electronic_permittivity": 3.12, "refractive_index_at_589_nm": 1.79, "refractive_index_at_589_nm_by_polarisation": {"along b": 1.75, "at 21° from a": 1.79, "at 31° from c": 1.84}, "birefringence_at_long_wavelengths": 0.088, "birefringence_at_589_nm": 0.094, "abbe_number": 41, "onset_of_direct_absorption_at_1_per_μm_eV": 5.31, "onset_above_band_gap_eV": 0.38, "onset_of_direct_absorption_at_10_per_μm_eV": 5.89, "direct_absorption_at_589_nm_per_μm": 0, "efficiency_of_an_ideal_solar_cell_0.5_μm_thick_by_direct_absorption_percent": 0.0}, "structure": {"cell": {"a": 8.178, "b": 6.336, "c": 8.384, "beta": 99.84}, "sites": [["Ni", "2a", 0, 0, 0], ["H", "4e", -0.0087, 0.1224, 0.6934], ["H", "4e", 0.1586, 0.0054, 0.7629], ["H", "4e", 0.2585, 0.1182, 0.2267], ["H", "4e", 0.2714, 0.2247, 0.0563], ["I", "4e", 0.3399, 0.6873, 0.033], ["O", "4e", 0.0706, 0.0937, 0.7935], ["O", "4e", 0.1147, 0.7169, 0.9803], ["O", "4e", 0.2349, 0.0977, 0.109], ["O", "4e", 0.3414, 0.0761, 0.4432], ["O", "4e", 0.3502, 0.6149, 0.2435]], "relaxed_in": "r²SCAN+rVV10", "starting_structure": "a measured one from the Crystallography Open Database"}, "ground_state": {"method": "r²SCAN+rVV10", "program": "dft", "energy_above_hull_meV_per_atom": 0, "magnetic_order": "ferromagnetic", "kind_of_order_is_decided_in_this_method": false}, "notes_on_the_results": {"notes": ["Every transition is moved up by 1.90 eV, which makes the least direct gap 5.01 eV, as in HSE06. The band gap in HSE06 is 4.93 eV, and without a phonon or the flip of a spin nothing is absorbed between the two.", "The transition across r²SCAN+rVV10's least direct gap, at the zone-boundary point k = (0.5, 0, 0), is forbidden or nearly so: its Kane energy 2|p|²/m is under 0.01 eV. The first transition at that point whose mean Kane energy is 1 eV or more lies 1.71 eV higher.", "Some polarisation reaches 1 per μm at 5.09 eV, and at 5.68 eV all of them do, a spread of 0.58 eV. The first polarisation lies nearly perpendicular to the bc plane and the last at 7° from c, 85° apart. In between, the strongest absorption falls back to 0.53 per μm, at 5.26 eV.", "Up to 12 eV, the mean ε₂, smoothed by 0.1 eV, has peaks of 5.0 at 7.6 eV and 3.3 at 9.0 eV.", "The remaining notes are on the crystal's structure and ground state.", "Its volume ends 5% smaller than in the measured structure from which it began. The calculation leaves out thermal and zero-point expansion.", "The magnetic order is undecided, since the lowest states are too close to rank with confidence."]}, "run_times": {"this_property": ["HSE06 single point with band energies (42 atoms, 18 k-points, bands at 8 k-points, spin-polarised): 2.6 min on 16 vCPUs (Intel Xeon).", "r²SCAN+rVV10 single point with independent-particle optics (42 atoms, 90 k-points, 235 bands, k·p interpolation between the k-points, spin-polarised): 96 s on 16 vCPUs (AMD EPYC).", "r²SCAN+rVV10 single point with independent-particle optics (42 atoms, 90 k-points, 1 k-point for the optics, 70 empty bands, spin-polarised): 1.8 min on 16 vCPUs (Intel Xeon).", "Together these used 97 vCPU-minutes."]}}